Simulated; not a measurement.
{"formula": "Ir2FeGa", "space_group": "I4/mmm", "property": "Mössbauer parameters", "of": {"nucleus": "193Ir"}, "method": {"name": "r²SCAN", "program": "dft", "known_error": "These runs use the DFT code's usual PAW data, as the ground state did."}, "notes": ["The hyperfine field rests on the calculated magnetic order, leaves out its orbital and dipolar parts, which can be as large, and isn't given as a value. It has hardly been tested at this nucleus, and may be several times off.", "Spin–orbit coupling is left out, which can move the gradients at and beside Ir. In our tests it moved some heavy elements' by next to nothing, and Bi's in Bi₂Se₃ by over half.", "The gradients are those of the magnetic state, whose order, uneven filling of the orbitals or slight distortion can give a site a gradient or an asymmetry that the structure's symmetry forbids.", "The remaining notes are on the crystal's structure and ground state.", "r²SCAN can give a metal moments that are too large, or that the real one lacks, and can choose the wrong order."], "values": {"sites": {"Ir": {"isomer_shift_mm_per_s": -0.77, "quadrupole_splitting_mm_per_s": 1.04, "Vzz_1e21_V_per_m2": 6.71, "asymmetry": 0, "Vzz_axis": "along c", "contact_hyperfine_field_T": null}}}, "structure": {"cell": {"a": 4.204, "c": 6.205}, "sites": [["Ir", "4d", 0, 0.5, 0.25], ["Fe", "2a", 0, 0, 0], ["Ga", "2b", 0, 0, 0.5]], "relaxed_in": "r²SCAN", "starting_structure": "a calculated one from the Open Quantum Materials Database"}, "ground_state": {"method": "r²SCAN", "program": "dft", "energy_above_hull_meV_per_atom": 0, "magnetic_order": "ferromagnetic"}, "notes_on_the_results": {"notes": ["The parameters are for atoms at rest. Velocities are for the γ ray of 73 keV. The splitting has the sign of eQVzz, for the ground level's tabulated quadrupole moment Q of +751 mb (Stone, IAEA, INDC(NDS)-0833, 2021).", "At Ir the calculation gives a contact hyperfine field of −70.4 T, counted as positive along the crystal's net spin moment.", "By Löwdin's projections in the DFT code, Ir's d orbitals hold 8.15 electrons, and dxy + dx²−y² − (dxz + dyz)/2 − dz² is −0.01, with z along the axis of Vzz. These counts move charge from anions to cations, so they compare only between sites with like neighbours, and to about 0.03 electron. A positive imbalance makes Vzz more positive, but uneven p orbitals, which aren't counted, often outweigh it.", "The isomer shift is against Ir metal, from the density at the nucleus by a straight line that is fitted to the measured shifts of 7 sites. So few sites make the known error itself unsure, and five of them are complex ions, which we calculated in salts of our own choice."]}, "run_times": {"this_property": ["r²SCAN single point with electric field gradients (4 atoms, 27×27×27 k-mesh, spin-polarised): 28 s on 16 vCPUs (AMD EPYC).", "r²SCAN single point with electric field gradients on a coarser k-mesh as a check (4 atoms, 20×20×20 k-mesh, spin-polarised): 4.6 min on 4 vCPUs (Intel Xeon).", "r²SCAN single point (4 atoms, 16×16×16 k-mesh, spin-polarised): 1.8 min on 4 vCPUs (Intel Xeon).", "Together these used 33 vCPU-minutes."]}}